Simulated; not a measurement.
{"material": "amorphous Si₁O₁.₂₂N₀.₅₂ on InGaAs₂", "family": "amorphous insulators on silicon, germanium and other cubic channels", "design": {"channel": "InGaAs2", "host": "Si", "guest": null, "share": 0.2, "nitrogen": 0.3}, "what": "one periodic stack of amorphous Si₁O₁.₂₂N₀.₅₂ and InGaAs₂(001), with two interfaces", "formula": "Ga24In24As40N36O82Si62", "method": "A stack is periodic, with two abrupt interfaces on InGaAs₂(001), and has no native oxide, interlayer, hydrogen or fixed charge. Both of the channel's faces end in Ga and In. The insulator has just enough extra anions to take the electrons of the faces' cut bonds. The channel is an unstrained, ordered cell of eight atoms, and not a random alloy. The insulator was melted and quenched between the faces by the learned potential PET-MAD, with every mass set to 25 u, under restraints that keep the channel whole, its back bonds free of anions, the anions apart and the film unpolarised. Then r²SCAN relaxed it for up to about eight steps at one k-point, with the channel's inner planes held, and lined up the two sides by the potentials at their atoms. The insulator's edges are medians over 6 cells of the glass alone, which PET-MAD quenched and r²SCAN relaxed. They are from PBE0 with 1/ε∞ of exact exchange, in one snapshot of PET-MAD's zero-point and 300 K vibrations. The channel's edges are HSE06's at r²SCAN's lattice, with the valence edge raised as spin–orbit coupling raises r²SCAN's. The code is our DFT code, but for the channel's lattice and spin–orbit shift and the glass's ε∞, which are VASP's.", "check_against_measurements": {"summary": "This method failed its check, against internal photoemission from one group on 12 channels and photoemission from seven groups on silicon. Between channels, a change in the insulator's conduction edge over the channel's valence edge was 0.68 eV off (root mean square), where 0.5 was allowed and predicting no change gives 0.70. A change of insulator was 0.69 eV off for electrons, against 0.64, and 0.87 for holes, against 0.92. Without silica, both were about twice as far off as predicting no change. Against internal photoemission, the conduction edges of insulators other than silica lay 0.5 eV too low on silicon, on average, and 0.5 eV too high on germanium. Barriers for holes were 0.7 eV too high on average, and Al₂O₃'s and HfO₂'s on silicon 0.9 to 2.3 eV too high. Nine of the alloy channels weren't compared, SiGe among them. The channel's gap, which the barrier for electrons subtracts, is unchecked, as are the density, the permittivity and the bonds.", "properties": {}}, "caveats": ["The potential feels no long-range field, and it sets where the ions near the interface end up, and so the interface's dipole. Melting eight pairs again in r²SCAN moved their mean barriers by up to 0.7 eV, and the standard errors leave that out.", "A stack has a gap if r²SCAN gives it over 0.3 eV at its one k-point. The others are averaged in, and the mean is unsound if they are the majority.", "By our own rule, a cell is partly crystallised if its cations' strongest Bragg peak is over half a perfect crystal's. Glassy ones have 0.15 to 0.4 of it, and some lie between.", "The hybrid's gaps of these glasses can miss those of real films by about 2 eV either way. Silica's is 9.9 eV against a measured 8.9 (Afanas'ev and Stesmans, 2000)."], "this_stack": {"electron_barrier_ev": 3.236, "hole_barrier_ev": 2.819, "r2scan_gap_at_one_k_point_ev": 1.285}, "mean_of_all_stacks": {"electron_barrier_ev": 3.582, "hole_barrier_ev": 2.473, "percent_with_a_gap": 60.0}, "partly_crystallised": false, "strongest_bragg_peak_of_the_cations": 0.153, "mean_atom_of_the_channel_faces": {"bonds_to_insulator_anions": 2.0, "bonds_to_insulator_cations": 0.125, "bonds_along_the_face": 0.0, "share_with_under_four_bonds": 0.0}, "largest_force_left_ev_angstrom": 0.134, "quench_ps": 13.8, "structure_from_learned_potential": {"lattice_angstrom": [[11.782, 0.0, 0.0], [0.0, 11.782, 0.0], [0.0, 0.0, 33.846]], "sites_fractional": [["Ga", 0.9663, 0.9951, 0.4346], ["In", 0.2928, 0.2821, 0.4195], ["Ga", 0.9879, 0.5118, 0.4273], ["In", 0.235, 0.7299, 0.4217], ["Ga", 0.5061, 0.9942, 0.4381], ["In", 0.7867, 0.2845, 0.4456], ["Ga", 0.5417, 0.5071, 0.4314], ["In", 0.8039, 0.7584, 0.4469], ["As", 0.1138, 0.3795, 0.3898], ["As", 0.4063, 0.1219, 0.3882], ["As", 0.1114, 0.8875, 0.3917], ["As", 0.4071, 0.6289, 0.3892], ["As", 0.6344, 0.3657, 0.3916], ["As", 0.8795, 0.1409, 0.3934], ["As", 0.6292, 0.8647, 0.3996], ["As", 0.8871, 0.6454, 0.3864], ["Ga", 0.001, 0.2506, 0.3472], ["In", 0.2549, 0.006, 0.3481], ["Ga", 0.0065, 0.761, 0.3455], ["In", 0.2565, 0.5061, 0.3476], ["Ga", 0.5104, 0.2552, 0.3463], ["In", 0.7471, 0.0006, 0.3517], ["Ga", 0.5117, 0.7614, 0.3482], ["In", 0.7542, 0.505, 0.3481], ["As", 0.1151, 0.125, 0.3046], ["As", 0.385, 0.375, 0.3046], ["As", 0.1151, 0.625, 0.3046], ["As", 0.385, 0.875, 0.3046], ["As", 0.6151, 0.125, 0.3046], ["As", 0.885, 0.375, 0.3046], ["As", 0.6151, 0.625, 0.3046], ["As", 0.885, 0.875, 0.3046], ["Ga", 0.0, 0.0, 0.2611], ["In", 0.25, 0.25, 0.2611], ["Ga", 0.0, 0.5, 0.2611], ["In", 0.25, 0.75, 0.2611], ["Ga", 0.5, 0.0, 0.2611], ["In", 0.75, 0.25, 0.2611], ["Ga", 0.5, 0.5, 0.2611], ["In", 0.75, 0.75, 0.2611], ["As", 0.1151, 0.375, 0.2176], ["As", 0.385, 0.125, 0.2176], ["As", 0.1151, 0.875, 0.2176], ["As", 0.385, 0.625, 0.2176], ["As", 0.6151, 0.375, 0.2176], ["As", 0.885, 0.125, 0.2176], ["As", 0.6151, 0.875, 0.2176], ["As", 0.885, 0.625, 0.2176], ["Ga", 0.0, 0.25, 0.174], ["In", 0.25, 0.0, 0.174], ["Ga", 0.0, 0.75, 0.174], ["In", 0.25, 0.5, 0.174], ["Ga", 0.5, 0.25, 0.174], ["In", 0.75, 0.0, 0.174], ["Ga", 0.5, 0.75, 0.174], ["In", 0.75, 0.5, 0.174], ["As", 0.1151, 0.125, 0.1305], ["As", 0.385, 0.375, 0.1305], ["As", 0.1151, 0.625, 0.1305], ["As", 0.385, 0.875, 0.1305], ["As", 0.6151, 0.125, 0.1305], ["As", 0.885, 0.375, 0.1305], ["As", 0.6151, 0.625, 0.1305], ["As", 0.885, 0.875, 0.1305], ["Ga", 0.9937, 0.0027, 0.087], ["In", 0.247, 0.2584, 0.0865], ["Ga", 0.9935, 0.513, 0.09], ["In", 0.2472, 0.7566, 0.086], ["Ga", 0.5055, 0.0023, 0.0841], ["In", 0.7375, 0.252, 0.085], ["Ga", 0.4935, 0.5026, 0.0869], ["In", 0.7545, 0.7479, 0.0887], ["As", 0.0997, 0.389, 0.0491], ["As", 0.3844, 0.1402, 0.0394], ["As", 0.1103, 0.8814, 0.0411], ["As", 0.3775, 0.6261, 0.0434], ["As", 0.5907, 0.3743, 0.0412], ["As", 0.8739, 0.1199, 0.0432], ["As", 0.6371, 0.8758, 0.0431], ["As", 0.9008, 0.6465, 0.0426], ["Ga", 0.9693, 0.2778, 0.0072], ["In", 0.198, 0.0625, 0.0092], ["Ga", 0.0258, 0.7589, 0.9861], ["In", 0.211, 0.5186, 0.0021], ["Ga", 0.4456, 0.2786, 0.9867], ["In", 0.8029, 0.9554, 0.9948], ["Ga", 0.5069, 0.754, 0.0072], ["In", 0.7666, 0.4882, 0.0221], ["O", 0.0856, 0.3264, 0.8033], ["O", 0.8042, 0.4471, 0.5269], ["Si", 0.2187, 0.2828, 0.6047], ["O", 0.1759, 0.7727, 0.6555], ["Si", 0.3183, 0.9291, 0.8021], ["N", 0.5354, 0.296, 0.8674], ["Si", 0.6472, 0.0339, 0.6823], ["N", 0.178, 0.5726, 0.6111], ["Si", 0.1103, 0.5142, 0.5724], ["N", 0.3403, 0.4003, 0.9726], ["O", 0.91, 0.4224, 0.6284], ["N", 0.1602, 0.5191, 0.5235], ["O", 0.6843, 0.3536, 0.8126], ["Si", 0.8166, 0.8485, 0.5863], ["O", 0.9567, 0.0446, 0.7535], ["O", 0.3241, 0.2172, 0.5827], ["O", 0.6494, 0.3699, 0.57], ["N", 0.0699, 0.0579, 0.9211], ["Si", 0.6088, 0.6794, 0.775], ["N", 0.1803, 0.867, 0.8116], ["O", 0.9169, 0.252, 0.7078], ["O", 0.7052, 0.9972, 0.9473], ["Si", 0.2146, 0.5809, 0.7317], ["O", 0.5038, 0.7334, 0.5083], ["Si", 0.971, 0.9545, 0.9185], ["N", 0.6363, 0.5544, 0.479], ["O", 0.3388, 0.6383, 0.7292], ["Si", 0.5106, 0.1704, 0.8933], ["O", 0.3084, 0.5785, 0.9203], ["O", 0.0615, 0.7165, 0.5151], ["N", 0.5865, 0.6714, 0.6529], ["Si", 0.4561, 0.2492, 0.5789], ["O", 0.4532, 0.8904, 0.9097], ["Si", 0.8995, 0.6324, 0.8127], ["N", 0.8317, 0.9512, 0.8161], ["Si", 0.1791, 0.8113, 0.7643], ["Si", 0.6574, 0.6759, 0.6068], ["O", 0.1155, 0.6004, 0.4495], ["Si", 0.2566, 0.5031, 0.6468], ["O", 0.5109, 0.5045, 0.7119], ["Si", 0.9413, 0.6758, 0.5343], ["O", 0.779, 0.8977, 0.744], ["Si", 0.1136, 0.175, 0.4785], ["O", 0.2799, 0.7891, 0.9403], ["N", 0.5968, 0.0501, 0.8796], ["N", 0.6905, 0.8078, 0.5942], ["Si", 0.9621, 0.278, 0.8175], ["Si", 0.9047, 0.5576, 0.6148], ["N", 0.9186, 0.0107, 0.6852], ["N", 0.0978, 0.1975, 0.9864], ["O", 0.7245, 0.5475, 0.9536], ["O", 0.2216, 0.5061, 0.8265], ["N", 0.6742, 0.7689, 0.8086], ["Si", 0.39, 0.4857, 0.9393], ["O", 0.8681, 0.3024, 0.785], ["O", 0.0316, 0.3048, 0.9217], ["Si", 0.5807, 0.1984, 0.5024], ["Si", 0.5958, 0.3104, 0.6506], ["O", 0.7191, 0.0599, 0.6417], ["N", 0.5236, 0.484, 0.9227], ["Si", 0.3029, 0.8392, 0.644], ["O", 0.2896, 0.0043, 0.9491], ["O", 0.2329, 0.1561, 0.4604], ["Si", 0.5559, 0.3114, 0.8174], ["N", 0.5496, 0.7523, 0.7334], ["O", 0.7737, 0.5963, 0.6125], ["N", 0.8429, 0.6532, 0.4985], ["O", 0.5173, 0.1758, 0.545], ["O", 0.2265, 0.9447, 0.8794], ["O", 0.6402, 0.8972, 0.6792], ["O", 0.0119, 0.9048, 0.8705], ["N", 0.7363, 0.2937, 0.6583], ["O", 0.8334, 0.6726, 0.8531], ["Si", 0.5107, 0.554, 0.6679], ["Si", 0.7942, 0.8423, 0.7891], ["N", 0.6711, 0.544, 0.7669], ["N", 0.7193, 0.2413, 0.5043], ["O", 0.4982, 0.1891, 0.8037], ["Si", 0.5332, 0.5038, 0.761], ["N", 0.5818, 0.5949, 0.5691], ["O", 0.5658, 0.0958, 0.4723], ["O", 0.26, 0.3677, 0.6397], ["O", 0.8868, 0.7388, 0.782], ["N", 0.856, 0.4512, 0.451], ["O", 0.9694, 0.1404, 0.8335], ["N", 0.1725, 0.5564, 0.6842], ["Si", 0.7759, 0.2569, 0.7078], ["O", 0.107, 0.8885, 0.7323], ["O", 0.4255, 0.9139, 0.8325], ["O", 0.3964, 0.0934, 0.8812], ["O", 0.0977, 0.4922, 0.8857], ["Si", 0.1325, 0.5836, 0.8523], ["O", 0.3064, 0.0657, 0.7959], ["Si", 0.2104, 0.679, 0.927], ["O", 0.879, 0.96, 0.6026], ["O", 0.3819, 0.1898, 0.7392], ["Si", 0.099, 0.1969, 0.9377], ["Si", 0.7546, 0.3283, 0.542], ["O", 0.489, 0.3935, 0.7847], ["O", 0.3865, 0.4289, 0.4448], ["N", 0.1122, 0.1098, 0.6955], ["N", 0.1212, 0.6438, 0.9642], ["O", 0.7116, 0.8516, 0.8838], ["N", 0.1413, 0.3643, 0.5726], ["Si", 0.2185, 0.0985, 0.6593], ["O", 0.519, 0.2922, 0.6894], ["Si", 0.7672, 0.4188, 0.7795], ["O", 0.717, 0.3589, 0.9155], ["O", 0.6365, 0.6493, 0.8861], ["N", 0.1652, 0.71, 0.8782], ["O", 0.9772, 0.6408, 0.6452], ["Si", 0.4372, 0.182, 0.6968], ["N", 0.7317, 0.1127, 0.7174], ["O", 0.2231, 0.1878, 0.9137], ["O", 0.1562, 0.1736, 0.6245], ["Si", 0.8343, 0.0177, 0.7315], ["Si", 0.2152, 0.0491, 0.9107], ["Si", 0.0432, 0.9988, 0.7185], ["Si", 0.9932, 0.408, 0.894], ["Si", 0.3697, 0.8875, 0.948], ["O", 0.8999, 0.4852, 0.9151], ["O", 0.2947, 0.2933, 0.8013], ["N", 0.3223, 0.8466, 0.7602], ["Si", 0.9145, 0.0184, 0.8445], ["N", 0.9255, 0.1754, 0.635], ["Si", 0.612, 0.6017, 0.9307], ["Si", 0.5583, 0.4605, 0.5844], ["Si", 0.4702, 0.975, 0.8728], ["O", 0.4274, 0.8792, 0.9897], ["O", 0.572, 0.4496, 0.6358], ["N", 0.9365, 0.8691, 0.9559], ["N", 0.5206, 0.2411, 0.9379], ["Si", 0.3691, 0.1862, 0.7864], ["N", 0.8539, 0.3709, 0.9843], ["O", 0.4052, 0.903, 0.4684], ["Si", 0.1752, 0.3763, 0.5238], ["Si", 0.8553, 0.0467, 0.6384], ["O", 0.5512, 0.6884, 0.9596], ["Si", 0.785, 0.5249, 0.4873], ["O", 0.8565, 0.0198, 0.8923], ["O", 0.9341, 0.3501, 0.8567], ["O", 0.0868, 0.2954, 0.4982], ["O", 0.8703, 0.9084, 0.4606], ["O", 0.485, 0.6169, 0.786], ["N", 0.2733, 0.7175, 0.4852], ["Si", 0.8494, 0.2979, 0.6236], ["Si", 0.4015, 0.7626, 0.7299], ["O", 0.4437, 0.3897, 0.5749], ["Si", 0.5499, 0.6036, 0.5176], ["O", 0.2107, 0.4585, 0.7539], ["Si", 0.2028, 0.3959, 0.797], ["Si", 0.3898, 0.7887, 0.4917], ["O", 0.1425, 0.6821, 0.7543], ["O", 0.3484, 0.8156, 0.6019], ["Si", 0.5533, 0.7898, 0.6835], ["Si", 0.7106, 0.7348, 0.8582], ["O", 0.3862, 0.5484, 0.6487], ["Si", 0.709, 0.9791, 0.9014], ["O", 0.3323, 0.1707, 0.6673], ["O", 0.5194, 0.0756, 0.6873], ["O", 0.0325, 0.6233, 0.8235], ["O", 0.7328, 0.3587, 0.7348], ["Si", 0.5806, 0.3528, 0.9116], ["Si", 0.41, 0.4017, 0.4914], ["Si", 0.1441, 0.8469, 0.8595], ["O", 0.4381, 0.5215, 0.5125], ["O", 0.9088, 0.7889, 0.56], ["O", 0.2497, 0.9702, 0.652], ["O", 0.512, 0.3132, 0.4884], ["N", 0.9734, 0.5695, 0.5697], ["Si", 0.1166, 0.6512, 0.6497], ["O", 0.8654, 0.5098, 0.796], ["O", 0.2998, 0.3385, 0.5091], ["Si", 0.1563, 0.637, 0.4946], ["N", 0.4072, 0.8137, 0.6818], ["Si", 0.9836, 0.1625, 0.6804], ["Si", 0.8041, 0.4318, 0.9433], ["O", 0.8311, 0.2726, 0.5769], ["O", 0.0171, 0.0861, 0.4774], ["O", 0.5347, 0.2316, 0.6179]]}, "structure_after_r2scan": {"lattice_angstrom": [[11.782, 0.0, 0.0], [0.0, 11.782, 0.0], [0.0, 0.0, 33.846]], "sites_fractional": [["Ga", 0.9599, 0.9795, 0.4352], ["In", 0.2881, 0.2683, 0.4203], ["Ga", 0.9838, 0.4971, 0.4288], ["In", 0.2273, 0.721, 0.4238], ["Ga", 0.5025, 0.9781, 0.4377], ["In", 0.7828, 0.2697, 0.4461], ["Ga", 0.5349, 0.4979, 0.432], ["In", 0.8007, 0.7421, 0.4482], ["As", 0.1123, 0.3704, 0.3906], ["As", 0.4069, 0.1136, 0.3884], ["As", 0.1073, 0.8788, 0.3926], ["As", 0.4025, 0.6257, 0.391], ["As", 0.6315, 0.358, 0.3925], ["As", 0.8791, 0.1307, 0.3938], ["As", 0.6281, 0.8533, 0.3994], ["As", 0.8866, 0.6343, 0.3873], ["Ga", 0.9979, 0.2458, 0.3474], ["In", 0.2506, 0.0013, 0.3489], ["Ga", 0.0023, 0.7551, 0.3459], ["In", 0.2532, 0.5018, 0.3486], ["Ga", 0.5076, 0.252, 0.3465], ["In", 0.743, 0.9954, 0.3518], ["Ga", 0.5077, 0.7568, 0.3484], ["In", 0.7494, 0.4991, 0.3486], ["As", 0.1151, 0.125, 0.3046], ["As", 0.385, 0.375, 0.3046], ["As", 0.1151, 0.625, 0.3046], ["As", 0.385, 0.875, 0.3046], ["As", 0.6151, 0.125, 0.3046], ["As", 0.885, 0.375, 0.3046], ["As", 0.6151, 0.625, 0.3046], ["As", 0.885, 0.875, 0.3046], ["Ga", 0.0, 0.0, 0.2611], ["In", 0.25, 0.25, 0.2611], ["Ga", 0.0, 0.5, 0.2611], ["In", 0.25, 0.75, 0.2611], ["Ga", 0.5, 0.0, 0.2611], ["In", 0.75, 0.25, 0.2611], ["Ga", 0.5, 0.5, 0.2611], ["In", 0.75, 0.75, 0.2611], ["As", 0.1151, 0.375, 0.2176], ["As", 0.385, 0.125, 0.2176], ["As", 0.1151, 0.875, 0.2176], ["As", 0.385, 0.625, 0.2176], ["As", 0.6151, 0.375, 0.2176], ["As", 0.885, 0.125, 0.2176], ["As", 0.6151, 0.875, 0.2176], ["As", 0.885, 0.625, 0.2176], ["Ga", 0.0, 0.25, 0.174], ["In", 0.25, 0.0, 0.174], ["Ga", 0.0, 0.75, 0.174], ["In", 0.25, 0.5, 0.174], ["Ga", 0.5, 0.25, 0.174], ["In", 0.75, 0.0, 0.174], ["Ga", 0.5, 0.75, 0.174], ["In", 0.75, 0.5, 0.174], ["As", 0.1151, 0.125, 0.1305], ["As", 0.385, 0.375, 0.1305], ["As", 0.1151, 0.625, 0.1305], ["As", 0.385, 0.875, 0.1305], ["As", 0.6151, 0.125, 0.1305], ["As", 0.885, 0.375, 0.1305], ["As", 0.6151, 0.625, 0.1305], ["As", 0.885, 0.875, 0.1305], ["Ga", 0.9951, 0.0001, 0.0866], ["In", 0.249, 0.2547, 0.0866], ["Ga", 0.9943, 0.5113, 0.0893], ["In", 0.2478, 0.7554, 0.0855], ["Ga", 0.5061, 0.9985, 0.0841], ["In", 0.7386, 0.2499, 0.0845], ["Ga", 0.4945, 0.4993, 0.0864], ["In", 0.7527, 0.7495, 0.0882], ["As", 0.0963, 0.3793, 0.0496], ["As", 0.381, 0.131, 0.0396], ["As", 0.1064, 0.8742, 0.0407], ["As", 0.3734, 0.6177, 0.0435], ["As", 0.5888, 0.3678, 0.0405], ["As", 0.873, 0.1145, 0.0428], ["As", 0.632, 0.8715, 0.0411], ["As", 0.8972, 0.6427, 0.042], ["Ga", 0.9704, 0.268, 0.0056], ["In", 0.196, 0.0521, 0.0079], ["Ga", 0.0191, 0.7455, 0.9865], ["In", 0.2069, 0.5075, 0.0027], ["Ga", 0.4381, 0.2672, 0.9874], ["In", 0.8031, 0.9478, 0.9944], ["Ga", 0.5027, 0.7422, 0.0066], ["In", 0.7643, 0.4828, 0.0206], ["O", 0.0841, 0.2979, 0.7996], ["O", 0.7927, 0.4312, 0.5284], ["Si", 0.2141, 0.256, 0.6041], ["O", 0.1738, 0.7451, 0.6566], ["Si", 0.3132, 0.9052, 0.8017], ["N", 0.5304, 0.2722, 0.8674], ["Si", 0.6413, 0.0074, 0.6824], ["N", 0.1723, 0.5448, 0.612], ["Si", 0.1064, 0.4891, 0.5725], ["N", 0.3357, 0.3908, 0.974], ["O", 0.9089, 0.3973, 0.63], ["N", 0.1576, 0.4979, 0.524], ["O", 0.6805, 0.3296, 0.8128], ["Si", 0.8088, 0.824, 0.5864], ["O", 0.951, 0.016, 0.753], ["O", 0.3197, 0.1897, 0.5826], ["O", 0.6461, 0.3425, 0.5725], ["N", 0.0697, 0.0424, 0.9196], ["Si", 0.604, 0.6542, 0.7744], ["N", 0.1752, 0.8437, 0.811], ["O", 0.9118, 0.2255, 0.7076], ["O", 0.7024, 0.9807, 0.9467], ["Si", 0.2121, 0.5564, 0.7317], ["O", 0.4979, 0.7125, 0.5117], ["Si", 0.9694, 0.9408, 0.9178], ["N", 0.6305, 0.538, 0.4802], ["O", 0.3347, 0.6163, 0.7288], ["Si", 0.5016, 0.1485, 0.8939], ["O", 0.3073, 0.5736, 0.9229], ["O", 0.0585, 0.6949, 0.5177], ["N", 0.5822, 0.6433, 0.6538], ["Si", 0.4515, 0.2224, 0.5789], ["O", 0.4409, 0.8658, 0.9097], ["Si", 0.8937, 0.6092, 0.8128], ["N", 0.8251, 0.9264, 0.8165], ["Si", 0.1743, 0.7865, 0.7639], ["Si", 0.6543, 0.648, 0.6077], ["O", 0.1105, 0.5868, 0.4507], ["Si", 0.2511, 0.4748, 0.6472], ["O", 0.5041, 0.4765, 0.7123], ["Si", 0.938, 0.6522, 0.5358], ["O", 0.773, 0.8715, 0.7436], ["Si", 0.1061, 0.157, 0.4774], ["O", 0.2559, 0.7849, 0.9412], ["N", 0.5866, 0.0271, 0.8805], ["N", 0.6839, 0.7807, 0.5952], ["Si", 0.9607, 0.2546, 0.8155], ["Si", 0.9018, 0.532, 0.6158], ["N", 0.9116, 0.9837, 0.6848], ["N", 0.0984, 0.1861, 0.9847], ["O", 0.7186, 0.5293, 0.9531], ["O", 0.2131, 0.4784, 0.8283], ["N", 0.6685, 0.7448, 0.8082], ["Si", 0.3846, 0.474, 0.9398], ["O", 0.8638, 0.2796, 0.7843], ["O", 0.0174, 0.2846, 0.9216], ["Si", 0.578, 0.178, 0.5021], ["Si", 0.5911, 0.2828, 0.6505], ["O", 0.7119, 0.0359, 0.6417], ["N", 0.5169, 0.4652, 0.9221], ["Si", 0.2984, 0.8135, 0.6437], ["O", 0.2876, 0.9965, 0.9477], ["O", 0.2235, 0.1372, 0.458], ["Si", 0.5525, 0.2859, 0.8174], ["N", 0.5445, 0.7276, 0.7332], ["O", 0.7701, 0.5689, 0.6145], ["N", 0.8388, 0.6354, 0.4998], ["O", 0.5147, 0.1532, 0.5446], ["O", 0.2218, 0.9277, 0.8778], ["O", 0.6369, 0.8705, 0.6789], ["O", 0.0082, 0.8875, 0.8699], ["N", 0.7319, 0.2687, 0.658], ["O", 0.8276, 0.6513, 0.8531], ["Si", 0.505, 0.5265, 0.6683], ["Si", 0.7887, 0.8187, 0.7887], ["N", 0.6664, 0.5189, 0.7668], ["N", 0.7151, 0.2237, 0.5046], ["O", 0.4951, 0.1631, 0.8042], ["Si", 0.5289, 0.4777, 0.7609], ["N", 0.5782, 0.5684, 0.5703], ["O", 0.5662, 0.0735, 0.4728], ["O", 0.254, 0.3399, 0.6398], ["O", 0.882, 0.7157, 0.7821], ["N", 0.8531, 0.435, 0.4529], ["O", 0.9642, 0.118, 0.8322], ["N", 0.168, 0.529, 0.6849], ["Si", 0.7704, 0.2311, 0.7075], ["O", 0.1006, 0.861, 0.7317], ["O", 0.4204, 0.8891, 0.8324], ["O", 0.3858, 0.0696, 0.8819], ["O", 0.0919, 0.4747, 0.8883], ["Si", 0.1266, 0.5618, 0.8532], ["O", 0.302, 0.0422, 0.7969], ["Si", 0.2011, 0.6663, 0.9278], ["O", 0.8701, 0.9365, 0.6023], ["O", 0.3772, 0.1647, 0.7398], ["Si", 0.0948, 0.1809, 0.9358], ["Si", 0.7504, 0.3087, 0.5426], ["O", 0.4857, 0.3671, 0.7846], ["O", 0.3843, 0.4159, 0.4454], ["N", 0.106, 0.082, 0.695], ["N", 0.1133, 0.628, 0.9651], ["O", 0.7061, 0.8309, 0.884], ["N", 0.1399, 0.3396, 0.5719], ["Si", 0.2131, 0.0724, 0.6592], ["O", 0.517, 0.2626, 0.6899], ["Si", 0.7629, 0.3942, 0.7791], ["O", 0.707, 0.3359, 0.9177], ["O", 0.6304, 0.6303, 0.8859], ["N", 0.1596, 0.6906, 0.8781], ["O", 0.9738, 0.6157, 0.6463], ["Si", 0.4325, 0.1546, 0.6973], ["N", 0.7265, 0.0868, 0.7173], ["O", 0.2169, 0.1779, 0.9104], ["O", 0.1513, 0.1475, 0.6243], ["Si", 0.8284, 0.991, 0.7309], ["Si", 0.2175, 0.0383, 0.9073], ["Si", 0.0363, 0.9711, 0.7175], ["Si", 0.9867, 0.3884, 0.893], ["Si", 0.3567, 0.8733, 0.9478], ["O", 0.887, 0.463, 0.9115], ["O", 0.2935, 0.2692, 0.8032], ["N", 0.3175, 0.8231, 0.7599], ["Si", 0.9095, 0.9961, 0.8436], ["N", 0.9188, 0.15, 0.635], ["Si", 0.6053, 0.5826, 0.9303], ["Si", 0.5533, 0.4339, 0.585], ["Si", 0.4619, 0.9504, 0.8729], ["O", 0.4153, 0.8615, 0.9892], ["O", 0.5653, 0.4221, 0.6365], ["N", 0.9339, 0.8588, 0.9561], ["N", 0.5074, 0.2226, 0.938], ["Si", 0.3658, 0.1618, 0.787], ["N", 0.8528, 0.3619, 0.9845], ["O", 0.4073, 0.8803, 0.4681], ["Si", 0.1731, 0.3551, 0.5232], ["Si", 0.8481, 0.0223, 0.6382], ["O", 0.5448, 0.6675, 0.9601], ["Si", 0.7791, 0.5083, 0.4883], ["O", 0.8519, 0.0019, 0.8914], ["O", 0.9388, 0.3317, 0.8539], ["O", 0.0833, 0.2782, 0.497], ["O", 0.8652, 0.8925, 0.4619], ["O", 0.4811, 0.5904, 0.7861], ["N", 0.2688, 0.701, 0.4868], ["Si", 0.8459, 0.2745, 0.6235], ["Si", 0.397, 0.7402, 0.7292], ["O", 0.4392, 0.363, 0.5754], ["Si", 0.5447, 0.5825, 0.5193], ["O", 0.215, 0.4354, 0.7549], ["Si", 0.2005, 0.3707, 0.7972], ["Si", 0.3877, 0.7691, 0.4928], ["O", 0.1394, 0.6561, 0.755], ["O", 0.3417, 0.7906, 0.6014], ["Si", 0.5495, 0.7636, 0.6831], ["Si", 0.7051, 0.7145, 0.8578], ["O", 0.3801, 0.5209, 0.6496], ["Si", 0.7039, 0.9593, 0.9008], ["O", 0.3264, 0.1445, 0.6683], ["O", 0.5128, 0.046, 0.6889], ["O", 0.0262, 0.599, 0.8242], ["O", 0.7272, 0.3325, 0.7348], ["Si", 0.5711, 0.3322, 0.9117], ["Si", 0.4078, 0.3816, 0.4912], ["Si", 0.1397, 0.8281, 0.859], ["O", 0.4347, 0.4981, 0.5146], ["O", 0.905, 0.762, 0.563], ["O", 0.2448, 0.944, 0.6524], ["O", 0.5071, 0.2904, 0.4875], ["N", 0.9695, 0.544, 0.5705], ["Si", 0.1127, 0.6246, 0.6503], ["O", 0.8591, 0.4872, 0.7959], ["O", 0.297, 0.3169, 0.508], ["Si", 0.1531, 0.618, 0.496], ["N", 0.4039, 0.7892, 0.6811], ["Si", 0.9783, 0.1367, 0.68], ["Si", 0.7973, 0.4127, 0.9426], ["O", 0.831, 0.2533, 0.5765], ["O", 0.0087, 0.0694, 0.4783], ["O", 0.5274, 0.2033, 0.6186]]}, "definitions": "The barrier for holes is the channel's valence edge less the insulator's, and that for electrons is the insulator's conduction edge less the channel's. By our own rule, the glass's valence edge passes over one filled level for every 20 anions, which in oxides usually puts it 0.2 to 0.7 eV under the highest, and with nitrogen can put it further. Its conduction edge passes over up to as many empty levels that are spread over fewer than ten atoms.", "run_times": ["r²SCAN and HSE06 on the channel's crystal in our DFT code (8 atoms): 279 s on 16 vCPUs (AMD EPYC).", "melt, quench and vibrations of the glass with PET-MAD, 6 runs (118 atoms): 2,823 to 2,901 s each on 4 vCPUs (AMD EPYC).", "r²SCAN relaxation of the glass in our DFT code, 6 runs (118 atoms): 81 to 374 s each on 16 vCPUs (AMD EPYC, Intel Xeon).", "levels of the glass in our DFT code, once with HSE06 and twice with dielectric-dependent PBE0, 6 runs (118 atoms): 159 to 203 s each on 16 vCPUs (AMD EPYC).", "melt and quench of the insulator on the channel with PET-MAD, 10 runs (268 atoms): 665 to 4,477 s each on 16 vCPUs (AMD EPYC, Intel Xeon).", "r²SCAN relaxation of the stack in our DFT code, 10 runs (268 atoms): 229 to 863 s each on 16 vCPUs (AMD EPYC, Intel Xeon)."]}